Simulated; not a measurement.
{"formula": "TlGaP2S7", "space_group": "C2", "property": "band gap", "method": {"name": "HSE06, without phonons or spin–orbit coupling, but for the values that name the coupling", "program": "dft", "known_error": "In our tests on 150 semiconductors to which it gave 1 to 4 eV, HSE06 missed the measured gap by 0.3 eV on average, and was up to about 1 eV too narrow in ionic ones."}, "notes": ["HSE06's band edges were sought on its k-mesh, at points where the ground state's bands lie at or near their edges, and where its own levels pointed to a narrower gap. So a place that symmetry doesn't fix is usually taken from those bands, and is only rough.", "The change that spin–orbit coupling makes to the gap is from HSE06 made self-consistent with it.", "Coordinates of k are in the reciprocal axes of the conventional cell."], "structure": {"cell": {"a": 8.595, "b": 9.73, "c": 6.368, "beta": 96.75}, "sites": [["Tl", "2a", 0, 0, 0], ["Ga", "2b", 0, 0.5938, 0.5], ["P", "4c", 0.2023, 0.2521, 0.5777], ["S", "2b", 0, 0.1244, 0.5], ["S", "4c", 0.146, 0.4232, 0.7321], ["S", "4c", 0.166, 0.6265, 0.2182], ["S", "4c", 0.1837, 0.7721, 0.6793]], "relaxed_in": "r²SCAN", "starting_structure": "a calculated one from the Open Quantum Materials Database"}, "values": {"band_gap_eV": 2.88, "gap_type": "indirect", "valence_top_at": "near k = (0.33, 0, −0.5)", "conduction_bottom_at": "Γ", "least_direct_gap_eV": 3.0, "least_direct_gap_at": "Γ", "band_gap_with_spin_orbit_eV": 2.83, "least_direct_gap_with_spin_orbit_eV": 2.96}, "ground_state": {"method": "r²SCAN", "program": "dft", "energy_above_hull_meV_per_atom": 38, "band_gap_eV": 2.21, "band_gap_with_spin_orbit_eV": 2.17, "magnetic_order": "none"}, "run_times": {"this_property": ["HSE06 single point with band energies, 2 runs (11 atoms): 21 s (18 k-points, bands at 1 k-point) and 35 s (36 k-points, bands at 7 k-points) on 16 vCPUs (Intel Xeon).", "HSE06+SOC single point with band energies (11 atoms, 18 k-points, bands at 1 k-point): 94 s on 16 vCPUs (Intel Xeon).", "Together these used 40 vCPU-minutes."]}}